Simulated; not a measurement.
{"formula": "K3LuV2O8", "space_group": "P-3m1", "property": "Seebeck coefficient against doping and temperature", "of": {"carriers": "electrons"}, "method": {"name": "Boltzmann equation at a constant relaxation time, on r²SCAN's bands with spin–orbit coupling", "program": "The DFT code and BoltzTraP2 26.3.1", "known_error": "In our only tests with gaps over 1 eV in r²SCAN, on three oxides and TiCoSb, whose gaps reach 2.2 eV, it fell short of all 14 measured coefficients, typically by a third."}, "notes": ["BoltzTraP2 interpolated the bands from 37 k-points that symmetry leaves distinct, and misses further points near the edges by about 2 meV.", "Each mass is that of one parabolic band with as many electrons and the same conductivity or Seebeck coefficient.", "The values without an axis are for grains of all orientations side by side.", "While one sign of carrier conducts, the coefficient depends on how the relaxation time changes with energy, and not on its length. The second set of values has scattering in proportion to the density of states, which in doped crystals missed measurements by more, nearly always falling short, and sometimes had the wrong sign.", "Doping only moves the Fermi level in the static crystal's bands, which is crude at 10²¹ per cm³. Phonon drag and polarons are left out, and whether the crystal can be so doped or so heated isn't calculated.", "The remaining notes are on the crystal's structure and ground state.", "In a chromate or an alkali metal's vanadate, the gap in r²SCAN can be too wide, as four were by 15 to 23% in our tests."], "caution": "Some of these results are doubtful; see the notes after them.", "structure": {"cell": {"a": 5.866, "c": 7.486}, "sites": [["K", "1a", 0, 0, 0], ["K", "2d", "1/3", "2/3", 0.3179], ["Lu", "1b", 0, 0, 0.5], ["V", "2d", "1/3", "2/3", 0.7573], ["O", "2d", "1/3", "2/3", 0.9769], ["O", "6i", 0.1736, 0.8264, 0.6752]], "relaxed_in": "r²SCAN", "starting_structure": "a measured one from the Crystallography Open Database"}, "values": {"net_doping_per_cm3": [1e+18, 1e+19, 1e+20, 1e+21], "seebeck_coefficient_microvolt_per_K": {"300 K": [-607, -410, -227, -88], "600 K": [-721, -523, -328, -152], "900 K": [-775, -576, -379, -189]}, "seebeck_coefficient_with_scattering_by_density_of_states_microvolt_per_K": {"300 K": [-511, -315, -139, -30], "600 K": [-630, -432, -239, -77], "900 K": [-697, -499, -303, -122]}, "seebeck_coefficient_by_axis_microvolt_per_K": {"a": {"300 K": [-612, -415, -232, -94], "600 K": [-728, -530, -335, -157], "900 K": [-779, -581, -383, -192]}, "c": {"300 K": [-584, -387, -200, -47], "600 K": [-680, -482, -287, -112], "900 K": [-740, -542, -344, -159]}}, "conductivity_over_relaxation_time_1e18_per_ohm_m_s": {"300 K": [0.014, 0.14, 1.4, 11], "600 K": [0.011, 0.11, 1.1, 9.1], "900 K": [0.0083, 0.082, 0.81, 7.2]}, "conductivity_over_relaxation_time_by_axis_1e18_per_ohm_m_s": {"a": {"300 K": [0.018, 0.18, 1.7, 15], "600 K": [0.014, 0.14, 1.4, 12], "900 K": [0.011, 0.11, 1.1, 9.8]}, "c": {"300 K": [0.0077, 0.077, 0.71, 3.9], "600 K": [0.0044, 0.044, 0.42, 2.9], "900 K": [0.0028, 0.028, 0.27, 2.1]}}, "fermi_level_above_the_conduction_band_bottom_eV": {"300 K": [-0.11, -0.05, 0.02, 0.12], "600 K": [-0.3, -0.18, -0.06, 0.09], "900 K": [-0.52, -0.34, -0.16, 0.04]}, "conductivity_mass_in_electron_masses": {"300 K": [2.0, 2.0, 2.0, 2.5], "600 K": [2.6, 2.6, 2.6, 3.1], "900 K": [3.4, 3.4, 3.5, 3.9]}, "seebeck_mass_in_electron_masses": {"300 K": [2.4, 2.4, 2.6, 3.1], "600 K": [2.9, 2.9, 3.0, 3.1], "900 K": [2.9, 2.9, 2.9, 2.9]}, "highest_power_factor_over_relaxation_time_1e10_W_per_m_K2_s": {"300 K": 9.4, "600 K": 21, "900 K": 26}, "doping_at_that_power_factor_per_cm3": {"300 K": 4e+20, "600 K": 9e+20, "900 K": 1e+21}, "seebeck_coefficient_at_that_power_factor_microvolt_per_K": {"300 K": -130, "600 K": -160, "900 K": -189}, "gap_of_these_bands_eV": 3.78}, "ground_state": {"method": "r²SCAN", "program": "dft", "energy_above_hull_meV_per_atom": 0, "magnetic_order": "none"}, "notes_on_the_results": {"notes": ["The bands have a gap of 3.78 eV, against a gap of 3.80 eV without spin–orbit coupling.", "Within 0.3 eV of their bottom, the conduction bands have minima at Γ (one valley) and at Γ (one valley, 0.04 eV higher).", "The highest power factor is sought among the dopings of 10¹⁷ to 10²¹ per cm³ that give the coefficient the carriers' own sign, and leave the Fermi level within 0.5 eV of the gap. At 900 K it is still rising at one of those limits."]}, "run_times": {"this_property": ["r²SCAN+SOC single point with band energies, 2 runs (14 atoms, 48 k-points): 12 s (bands at 31 k-points) and 19 s (bands at 46 k-points) on 16 vCPUs (AMD EPYC).", "BoltzTraP2, band interpolation and Boltzmann transport (14 atoms, 16 bands, 37 irreducible k-points): 7 s on 4 vCPUs (AMD EPYC).", "BoltzTraP2, band interpolation and search for valleys (14 atoms, 16 bands, 37 irreducible k-points): 3 s on 4 vCPUs (AMD EPYC).", "Together these used 8.9 vCPU-minutes."]}}